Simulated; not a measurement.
{"formula": "Ta2Ir2GaSb", "space_group": "I-42d", "property": "Bader charges", "method": {"name": "r²SCAN, with Bader's analysis of the density", "program": "our DFT code", "known_error": "In our tests on over 100 crystals, our DFT code's and VASP's mean charges of an element differed by 0.01 e in the median, and by about 0.3 e at most, in perchlorates, where our DFT code's match a calculation with all the electrons."}, "notes": ["A Bader charge is not an oxidation state: in a salt it's usually smaller, and in an alloy it also counts how the atoms share the space.", "Our own script averages the atoms' charges, and gives any maximum of the density on a bond between two like atoms of a non-metal or metalloid to those atoms.", "The values leave out spin–orbit coupling.", "The remaining notes are on the crystal's structure and ground state.", "In an intermetallic compound, boride, carbide or silicide of a transition metal, the gap in r²SCAN can be too wide as well as too narrow."], "values": {"mean_charges_e": {"Ta": 1.55, "Ir": -1.8, "Ga": 0.34, "Sb": 0.17}, "mean_basin_volumes_Å3": {"Ta": 14.9, "Ir": 23.9, "Ga": 14.9, "Sb": 20.9}}, "structure": {"cell": {"a": 6.103, "c": 12.18}, "sites": [["Ta", "8c", 0, 0, 0.2446], ["Ir", "8d", 0.247, 0.25, 0.125], ["Ga", "4a", 0, 0, 0], ["Sb", "4b", 0, 0, 0.5]], "relaxed_in": "r²SCAN", "starting_structure": "a calculated one from the Open Quantum Materials Database"}, "ground_state": {"method": "r²SCAN", "program": "our DFT code", "energy_above_hull_meV_per_atom": 0, "magnetic_order": "none"}, "run_times": {"this_property": ["Our DFT code, r²SCAN single point with Bader charges (12 atoms, 200 k-points): 49 s on 4 vCPUs (AMD EPYC)."]}}